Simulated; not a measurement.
{"formula": "As2S5", "space_group": "C2/c", "property": "spin–orbit splittings at the band edges", "method": {"name": "r²SCAN with spin–orbit coupling", "program": "dft", "known_error": "In our tests on 11 semiconductors with no atom heavier than tellurium, r²SCAN's split-off energies were typically 5% under the measured ones (in Carrier and Wei, arXiv:cond-mat/0403409), while its gaps are usually too narrow, and its spin splittings have had only one test against measurement (Sakano et al., arXiv:1205.3005)."}, "notes": ["The bands, and so the gap, were made self-consistent with spin–orbit coupling, with no atom moved.", "The crystal has an inversion, which with time reversal keeps every level twofold, so no band's spins are split.", "Coordinates of k are in the reciprocal axes of the conventional cell.", "The remaining notes are on the crystal's structure and ground state.", "The gap in r²SCAN+rVV10 is typically 20 to 30% too narrow, by our tests."], "values": {"r²SCAN_gap_without_the_coupling_eV": 1.58, "r²SCAN_gap_with_the_coupling_eV": 1.57, "valence_top_at": "near k = (0, 0.46, 0)", "conduction_bottom_at": "zone-boundary point k = (1, 0, 0)", "valence_spin_splitting_meV": 0, "valence_spin_splitting_coefficient_α_eV_Å": 0, "conduction_spin_splitting_meV": 0, "conduction_spin_splitting_coefficient_α_eV_Å": 0}, "measured": ["Measured on As2S5 (amorphous): optical gap 2.2 eV (optical absorption edge)."], "structure": {"cell": {"a": 14.224, "b": 8.616, "c": 6.201, "beta": 112.05}, "sites": [["As", "8f", 0.1263, 0.0888, 0.2716], ["S", "4e", 0, 0.9137, 0.25], ["S", "8f", 0.0399, 0.4197, 0.4195], ["S", "8f", 0.223, 0.077, 0.665]], "relaxed_in": "r²SCAN+rVV10", "starting_structure": "a calculated one from the Open Quantum Materials Database"}, "ground_state": {"method": "r²SCAN+rVV10", "program": "dft", "energy_above_hull_meV_per_atom": 67, "magnetic_order": "none"}, "notes_on_the_results": {"notes": ["Without the coupling, neither edge is a threefold level that lies clear of the other bands, so no split-off energy is given."]}, "run_times": {"this_property": ["r²SCAN single point (14 atoms, 30 k-points): 8 s on 4 vCPUs (AMD EPYC).", "r²SCAN single point (14 atoms, 126 k-points): 7 s on 16 vCPUs (AMD EPYC).", "r²SCAN single point with band energies, 2 runs (14 atoms, 30 k-points): 7 s (bands at 41 k-points) and 9 s (bands at 77 k-points) on 16 vCPUs (AMD EPYC).", "r²SCAN+SOC single point with band energies (14 atoms, 30 k-points, with a search for the band edges over many further k-points): 14 s on 16 vCPUs (AMD EPYC).", "Together these used 10 vCPU-minutes."]}}